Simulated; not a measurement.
{"formula": "Tb2Au2In", "space_group": "P4/mbm", "property": "orbital make-up of the electronic states", "method": {"name": "r²SCAN, with Löwdin's projections of the states", "program": "our DFT code", "known_error": "In our tests on 61 crystals, our DFT code and VASP agreed within 0.05 eV on a centre and 1 point on a share nine times in ten, but another choice of orbitals often changes a share by 10 to 60% of itself, and typically moves a centre by 0.1 eV, or by 0.3 for an early metal's d and 0.7 for a metal's p."}, "notes": ["Our DFT code projects the states on free atoms' orbitals, made orthogonal by Löwdin's method, and our own script averages over energy, so counts and shares are approximate.", "A shell's centre is the mean energy of the middle 80% of its filled states, over all its element's atoms, and its marks are the means around their 10% and 90% points. Its count includes its share of the bonds, so a formally empty shell has one too.", "Energies are from the Fermi level, and states are counted down to −12 eV, or −17 for Tb 5d, In 5s and In 5p. A shell may have gaps between its marks, so its centre is a mean and needn't be a level. Weight in a distant band can pull a mark far out, and the centre too.", "Densities of states are of both spins, and are converged to about 5%, except beside narrow peaks and in dips. Those at the Fermi level are averaged over about 0.1 eV, so beside a steep edge they take in its tail.", "The rest of the states lies in shells that aren't named, such as most elements' outer s, or in no orbital, as between the atoms. Most metals' empty p shells aren't projected on, so their neighbours' counts and shares take in part of that weight.", "The d shell of Tb is wide enough to take in part of the neighbours' states, so its weight in the filled states and at the Fermi level can be too high.", "These states are calculated without spin–orbit coupling, which would split Au 5d and In 5p.", "The remaining notes are on the crystal's structure and ground state.", "Tb is calculated as trivalent, with its 4f electrons held in the core, so their moment and levels are left out. Its PAW file is pslibrary's, regenerated with an added f projector that was set by agreement with VASP.", "The ground state's values with spin–orbit coupling are our DFT code's without it, plus the changes that VASP finds in r²SCAN, since our DFT code can't add it with our PAW files that hold 4f electrons in the core."], "structure": {"cell": {"a": 7.932, "c": 3.724}, "sites": [["Tb", "4g", 0.17, 0.67, 0], ["Au", "4h", 0.3718, 0.8718, 0.5], ["In", "2b", 0, 0, 0.5]], "relaxed_in": "r²SCAN", "starting_structure": "a calculated one from the Materials Project"}, "values": {"filled_shells": {"Tb 5d": {"electrons_per_atom": 2.2, "centre_eV": -2.67, "lower_mark_eV": -6.1, "upper_mark_eV": -0.2}, "Au 5d": {"electrons_per_atom": 9.5, "centre_eV": -5.22, "lower_mark_eV": -6.1, "upper_mark_eV": -4.3}, "In 5s": {"electrons_per_atom": 1.2, "centre_eV": -5.55, "lower_mark_eV": -7.5, "upper_mark_eV": -2.3}, "In 5p": {"electrons_per_atom": 2.4, "centre_eV": -2.26, "lower_mark_eV": -5.7, "upper_mark_eV": -0.4}}, "states_at_the_fermi_level_per_eV_per_atom": 0.64, "mean_states_per_eV_per_atom_in_ranges_from_the_fermi_level": {"−1.5 to 0 eV": 0.55, "−0.3 to 0 eV": 0.63, "0 to 0.3 eV": 0.47, "0 to 1.5 eV": 0.55}, "shares_at_the_fermi_level_percent": {"Tb 5d": 57, "In 5p": 16, "Au 5d": 4, "In 5s": 1, "the rest": 22}, "states_at_the_fermi_level_per_eV_per_atom_of_its_element": {"Tb 5d": 0.91, "Au 5d": 0.072, "In 5s": 0.04, "In 5p": 0.5}}, "ground_state": {"method": "r²SCAN", "program": "our DFT code", "energy_above_hull_meV_per_atom": 0, "magnetic_order_without_4f_moments": "none"}, "notes_on_the_results": {"notes": ["Within 1.5 eV of the Fermi level the density of states, per eV and atom and averaged over about 0.1 eV, is highest (0.93) at +1.40 eV. Within 1.5 eV of the Fermi level it is lowest (0.33) at the lower end of that range."]}, "run_times": {"this_property": ["Our DFT code, r²SCAN single point with density of states (10 atoms, 250 k-points, 1,458-point k-mesh for the density of states): 24 s on 16 vCPUs (AMD EPYC)."]}}